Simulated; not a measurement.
{"film": "amorphous Y₂O₃", "guest": "Rb", "charge": "+1", "method": "Plane-wave PAW DFT in our DFT code, at Γ, in fixed periodic cells with one added atom of the guest. Many starts were proposed by a learned potential, and r²SCAN found every structure here, with a cutoff of 330 eV, coarse grids and a held total spin. Energies are single points at those structures, with a free spin and the program's search for lower electronic states, in r²SCAN, r²SCAN+rVV10 and PBEsol at 570 eV, and in HSE06 and DD-PBE0 at 510 eV. (The cutoffs are smooth, and the program's warnings quote their upper ends, 10% higher.) Another method may prefer another site, spin or path than r²SCAN's. DD-PBE0 is PBE0 with 1/ε∞ of exact exchange, here 0.26. A full shell with a wide gap was tested for a magnetic state only in r²SCAN. There is no spin–orbit coupling, and no thermal or zero-point term. A cell's highest filled and lowest empty Kohn–Sham levels are given where they lie at the guest, shifted for its images, which can put them outside the gap.", "cells": "The film is modelled by 6 periodic cells, with no surface, which were chosen from 12 for a low energy and a wide gap. First the learned potential PET-MAD-S 1.6 quenched them from the melt at a median rate of about 600 K/ps, with springs to keep hot anions from pairing. r²SCAN, in an earlier build of our DFT code, then aged each by keeping whichever of over 100 local disturbances lowered it, and r²SCAN+rVV10 relaxed it to zero stress. This record uses 1 of them. Cell 1 is left out, as its film partly crystallised during the searches.", "check_against_measurements": "This film and charge haven't been checked. In the method's main check, which it missed, singly charged ions' barriers in SiO₂ and As₂Se₃ were about a quarter too low. Six looser comparisons were from 56% too low to 31% too high, and four disputed or doubtful measurements were missed by factors of 2 to 9.", "known_errors": "Cells' barriers scatter by a median 21% of their mean. A missed chain leaves a barrier too high, and a missed site too low. Searched twice as hard from another seed, 11 barriers under 2.8 eV moved by a mean of 7% (37% at worst). Higher ones are usually too high: 11 moved by a mean of 12% (39% at worst), mostly downwards. The RPA, at r²SCAN's structures, differed from 113 full shells' barriers by a mean of 4%, and VASP's r²SCAN from 14 barriers by 1%. In cells four times as large, 9 barriers at charge +1 moved by a mean of 1.4%, and 3 other saddles weren't found again. Real films have rarer and deeper traps, and other defects, than a few small cells do.", "film_alone": {"atoms_in_a_cell": {"O": 63, "Y": 42}, "density_g_per_cm3": 5.19, "r²SCAN_permittivity_at_Γ_as_a_median_of_three_cells": {"static": 17.87, "optical": 3.85}, "gap_at_Γ_eV": {"r²SCAN": 4.22, "r²SCAN+rVV10": 4.15, "PBEsol": 3.64, "HSE06": 5.21, "DD-PBE0": 6.03}}, "definitions": "A cell's barrier is the highest top on the lowest chain of hops found that takes the guest from its lowest site to a site at least 10 Å away, and counts from the lowest site. The search, in r²SCAN, pulled the guest from the low sites in many directions, ran elastic bands between some of them, converged the saddles that mattered, and relaxed to both sides of each. The other methods were run only at the first site and r²SCAN's one or two highest tops, so they can miss their own highest. It's that atom's own barrier, with no field and no other defect. The charge is the whole cell's, and the barrier has no correction for its images. The film's strain energy is that of its atoms as they stand, with the guest taken away, over the untouched film. Its lasting change compares the last site with the first, each emptied and relaxed. Two of the film's atoms count as bonded up to 0.33 Å over their covalent radii's sum, unless both are Si, Ge, B or P and they share two or more N, O or C neighbours. A bond is listed as broken or made only if their distance also changes by over 0.5 Å, and a metal's contacts with metals, Si or Ge aren't listed.", "this_charge's_mean_energy_over_the_stablest_at_mid-gap_eV": {"r²SCAN": 0.0, "HSE06": 0.0}, "mean_barrier_eV": {"r²SCAN": 2.42, "r²SCAN+rVV10": 2.43, "PBEsol": 2.31, "HSE06": 2.4, "DD-PBE0": 2.41}, "methods_spread_percent_of_r²SCAN's": 5, "rates": {"about": "log₁₀ of the rate a second of such a move, from each method's mean barrier, with an assumed prefactor of 10¹³ a second, no field, and the film and the charge unchanged. An error of 0.2 eV is 1.5 powers of ten at 400 °C.", "100 °C": {"r²SCAN": -19.7, "r²SCAN+rVV10": -19.8, "PBEsol": -18.2, "HSE06": -19.4, "DD-PBE0": -19.5, "r²SCAN's_slowest_and_fastest_cells": [-19.7, -19.7]}, "400 °C": {"r²SCAN": -5.1, "r²SCAN+rVV10": -5.2, "PBEsol": -4.3, "HSE06": -5.0, "DD-PBE0": -5.0, "r²SCAN's_slowest_and_fastest_cells": [-5.1, -5.1]}}, "by_cell": {"cell 2": {"search": "4 paths that a learned potential proposed, 204 pulls and 25 bands met 75 sites and 12 converged saddles, in 8,380 force calls, of which the last 3,730 gained little or nothing.", "barrier_eV": {"r²SCAN": 2.42, "r²SCAN+rVV10": 2.43, "PBEsol": 2.31, "HSE06": 2.4, "DD-PBE0": 2.41}, "r²SCAN": {"lowest_site": {"film's_bonds_changed": {"broken": {"Y–O": 9}, "made": {"Y–O": 8}}, "neighbours_Å": "O 2.69, O 2.76, O 2.79, O 2.88, O 2.94, O 3.03, O 3.04, O 3.06", "guest's_Bader_charge_e": 0.79, "cell's_moment_μB": 0, "film's_strain_energy_eV": 2.27, "atoms_within_3.6_Å_of_the_guest_xyz": "O -1.47 -1.70 -1.47; O 0.95 1.15 2.31; O 1.00 -2.26 1.28; O 1.68 -0.35 -2.32; O -2.02 -1.20 1.75; O -1.92 1.64 -1.67; O -1.77 2.03 1.42; O 1.34 2.73 -0.33; Y 2.63 -0.94 1.90; Y 0.24 -2.02 -2.77; Y 0.21 3.17 1.48; Y 2.95 1.40 -1.35; Y -0.95 0.62 3.36"}, "highest_top": {"distance_from_the_lowest_site_Å": 1.4, "film's_bonds_changed_since_then": {"broken": {"Y–O": 9}, "made": {"Y–O": 7}}, "neighbours_Å": "O 2.44, O 2.58, O 2.62, Y 2.87, O 2.88, Y 2.91, Y 2.98, O 2.98, O 3.02", "guest's_Bader_charge_e": 0.76, "cell's_moment_μB": 0, "highest_filled_level": {"over_the_film's_valence_edge_eV": -0.27, "share_on_the_guest": 0.03}, "film's_strain_energy_eV": 2.74, "atoms_within_3.6_Å_of_the_guest_xyz": "O 0.08 -1.73 1.72; O -2.24 -0.42 -1.22; O 0.91 0.89 -2.29; Y 1.79 0.07 2.23; O -0.27 -2.52 -1.36; Y -0.60 -0.78 -2.73; Y -1.08 2.68 0.73; O 2.61 1.33 0.51; O -0.02 1.83 2.40; O -2.83 0.01 2.03"}, "hops": [{"top_eV": 1.88, "top_is": "the highest point of a pull or a band, as no saddle converged", "neighbours_at_the_top_Å": "O 2.41, O 2.59, O 2.74, O 2.80, Y 2.81, O 2.97, Y 3.00, O 3.04, O 3.28", "next_site_eV": 0.06, "neighbours_there_Å": "O 2.65, O 2.71, O 2.90, O 2.94, O 2.99, O 3.01, O 3.05, O 3.15, Y 3.34", "guest_moves_Å": 0.0, "film's_largest_move_Å": 0.6}, {"top_eV": 2.42, "neighbours_at_the_top_Å": "O 2.44, O 2.58, O 2.62, Y 2.87, O 2.88, Y 2.91, Y 2.98, O 2.98, O 3.02", "next_site_eV": 0.08, "neighbours_there_Å": "O 2.55, O 2.57, O 2.63, O 2.76, O 2.90, O 3.01, Y 3.06, Y 3.08, O 3.38", "guest_moves_Å": 4.2, "film's_largest_move_Å": 3.0, "lesser_sites_passed": 1}, {"top_eV": 2.21, "neighbours_at_the_top_Å": "O 2.53, O 2.54, O 2.58, O 2.62, O 2.82, Y 2.95, Y 2.96, Y 2.97", "next_site_eV": 1.01, "neighbours_there_Å": "O 2.55, O 2.60, O 2.74, O 2.85, O 2.90, Y 3.05, Y 3.15, O 3.18, O 3.29, O 3.30", "guest_moves_Å": 4.5, "film's_largest_move_Å": 1.4, "lesser_sites_passed": 1}, {"top_eV": 2.06, "neighbours_at_the_top_Å": "O 2.47, O 2.48, O 2.59, O 2.85, Y 2.90, O 2.96, Y 2.98, Y 3.02, O 3.06, O 3.38", "next_site_eV": 1.97, "neighbours_there_Å": "O 2.50, O 2.53, O 2.57, O 2.74, O 2.75, O 2.78, Y 2.84, O 2.84, Y 2.89, Y 2.97", "guest_moves_Å": 2.1, "film's_largest_move_Å": 0.9}], "film's_bonds_changed_at_the_end": {"broken": {"Y–O": 13}, "made": {"Y–O": 15}}, "lasting_change_in_the_film_eV": -1.57}}}, "run_times": ["further relaxations at one charge, in r²SCAN at the searches' cutoff, in our DFT code (106 atoms): 67 s on one H100.", "a stretch of the search for hops, in r²SCAN at the searches' cutoff, in our DFT code, 2 runs (106 atoms): 347 to 455 s each on one H100.", "searches for saddles and their ends with a learned potential, and not DFT, 2 runs (106 atoms): 726 to 753 s each on one shared H100.", "saddles from proposed paths, in r²SCAN at the searches' cutoff, in our DFT code (106 atoms): 86 s on one H100.", "bands that could complete a lower chain, in r²SCAN at the searches' cutoff, in our DFT code (106 atoms): 19 s on one H100.", "single points in r²SCAN, with the search for lower states, in our DFT code, 4 runs (105 to 106 atoms): 189 to 788 s each on 8 vCPUs (AMD EPYC 9755).", "single points in r²SCAN, then r²SCAN+rVV10, then PBEsol, with the search for lower states, in our DFT code, 2 runs (106 atoms): 155 to 208 s each on 8 vCPUs (AMD EPYC 9755).", "single points in HSE06, then DD-PBE0, with the search for lower states, in our DFT code, 2 runs (106 atoms): 17 s each on one H100.", "relaxations of the film with the guest taken out, in r²SCAN at the searches' cutoff, in our DFT code (105 atoms): 303 s on 4 vCPUs (AMD EPYC 9755)."]}